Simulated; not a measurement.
{"formula": "BaS", "space_group": "Fm-3m", "property": "the elastic constants, and the bulk, shear and Young's moduli", "method": {"name": "small strains, starting from the crystal as relaxed in r²SCAN+D3", "program": "our DFT code", "run_in": "r²SCAN+D3", "as_run": ["Our DFT code strained the relaxed crystal, in r²SCAN+D3."], "in_general": "The cell is strained slightly along each independent direction, its atoms are relaxed, and the elastic constants are read from the stresses, in the ground state's own method and magnetic order. The moduli are Hill's means for a dense polycrystal at 0 K. They say how a perfect crystal gives at first, and nothing of when it yields or breaks. Our DFT code, VASP or ABINIT gives the forces and stresses, and our own scripts fit the constants to them. Outside our DFT code they also relax the atoms, and they correct VASP's stress for its cutoff."}, "notes": ["Our DFT code strained the relaxed crystal, in r²SCAN+D3."], "structure": {"cell": {"a": 6.393}, "sites": [["Ba", "4a", 0, 0, 0], ["S", "4b", 0.5, 0.5, 0.5]], "relaxed_in": "r²SCAN+D3", "starting_structure": "a measured one from the Crystallography Open Database"}, "values": {"bulk_modulus_in_GPa": 46, "shear_modulus_in_GPa": 27, "Young's_modulus_in_GPa": 67}, "notes_on_the_results": {"notes": ["Elastic constants in GPa (atoms relaxed under strains of about 1%): C₁₁ = 104, C₁₂ = 17.1, C₄₄ = 18.8.", "A polycrystal, by Hill's mean: bulk modulus 46.2 GPa, shear modulus 26.6 GPa, Young's modulus 66.9 GPa, Poisson's ratio 0.26."]}, "run_times": {"this_calculation": ["Our DFT code, r²SCAN+D3 relaxation in a fixed cell for the elastic constants, 2 runs (2 atoms, 7×7×7 k-mesh, 1 step): 9 to 10 s each on 4 vCPUs (Intel Xeon)."]}}